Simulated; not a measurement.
{"formula": "C12H24CaCl2N6O7", "space_group": "C2", "property": "Seebeck coefficient against doping and temperature", "of": {"carriers": "holes"}, "method": {"name": "Boltzmann equation at a constant relaxation time, on HSE06's bands with spin–orbit coupling, as our own script fitted them to its levels and r²SCAN's", "program": "The DFT code and BoltzTraP2 26.3.1", "known_error": "In our only tests with gaps over 1 eV in r²SCAN, on three oxides and TiCoSb, whose gaps reach 2.2 eV, it fell short of all 14 measured coefficients, typically by a third. Our checks add no k-points between the lines that a note describes, so a value can occasionally be off by several times what they show, above all where many bands cross near an edge, as in a supercell."}, "notes": ["Each mass is that of one parabolic band with as many holes and the same conductivity or Seebeck coefficient.", "While one sign of carrier conducts, the coefficient depends on how the relaxation time changes with energy, and not on its length. The second set of values has scattering in proportion to the density of states, which in doped crystals missed measurements by more, nearly always falling short, and sometimes had the wrong sign.", "The highest power factor is sought among the dopings of 10¹⁷ to 10²¹ per cm³ that give the coefficient the carriers' own sign, and leave the Fermi level within 0.5 eV of the gap.", "Doping only moves the Fermi level in the static crystal's bands, which is crude at 10²¹ per cm³. Phonon drag and polarons are left out, and whether the crystal can be so doped or so heated isn't calculated.", "The remaining notes are on the crystal's structure and ground state.", "The gap in r²SCAN+rVV10 is typically 20 to 30% too narrow, by our tests."], "caution": "Some of these results are doubtful; see the notes after them.", "values": {"net_doping_per_cm3": [1e+18, 1e+19, 1e+20, 1e+21], "seebeck_coefficient_microvolt_per_K": {"300 K": [725, 526, 327, 116], "600 K": [751, 552, 353, 144], "900 K": [762, 563, 364, 155]}, "seebeck_coefficient_with_scattering_by_density_of_states_microvolt_per_K": {"300 K": [761, 563, 363, 148], "600 K": [778, 580, 380, 168], "900 K": [781, 582, 383, 171]}, "seebeck_coefficient_by_axis_microvolt_per_K": {"best conducting": {"300 K": [725, 527, 327, 116], "600 K": [751, 552, 353, 144], "900 K": [762, 563, 364, 155]}, "second": {"300 K": [null, null, null, null], "600 K": [null, null, null, null], "900 K": [null, null, null, null]}, "third": {"300 K": [null, null, null, null], "600 K": [null, null, null, null], "900 K": [null, null, null, null]}}, "conductivity_over_relaxation_time_1e18_per_ohm_m_s": {"300 K": [0.0071, 0.071, 0.71, 6.9], "600 K": [0.0067, 0.067, 0.66, 6.4], "900 K": [0.0061, 0.061, 0.61, 5.7]}, "conductivity_over_relaxation_time_by_axis_1e18_per_ohm_m_s": {"best conducting": {"300 K": [0.021, 0.21, 2.1, 21], "600 K": [0.02, 0.2, 2.0, 19], "900 K": [0.018, 0.18, 1.8, 17]}, "second": {"300 K": [null, null, null, null], "600 K": [null, null, null, null], "900 K": [null, null, null, null]}, "third": {"300 K": [null, null, null, null], "600 K": [null, null, null, null], "900 K": [null, null, null, null]}}, "fermi_level_below_the_valence_band_top_eV": {"300 K": [-0.18, -0.12, -0.05, 0.03], "600 K": [-0.37, -0.26, -0.13, 0.01], "900 K": [-0.58, -0.4, -0.22, -0.01]}, "conductivity_mass_in_electron_masses": {"300 K": [3.9, 3.9, 4.0, 4.1], "600 K": [4.2, 4.2, 4.2, 4.4], "900 K": [4.6, 4.6, 4.7, 4.9]}, "seebeck_mass_in_electron_masses": {"300 K": [6.0, 6.0, 5.8, 4.3], "600 K": [3.7, 3.7, 3.6, 2.9], "900 K": [2.7, 2.7, 2.6, 2.1]}, "highest_power_factor_over_relaxation_time_1e10_W_per_m_K2_s": {"300 K": 12, "600 K": 14, "900 K": 15}, "doping_at_that_power_factor_per_cm3": {"300 K": 5e+20, "600 K": 6e+20, "900 K": 7e+20}, "seebeck_coefficient_at_that_power_factor_microvolt_per_K": {"300 K": 189, "600 K": 192, "900 K": 196}, "gap_of_these_bands_eV": 5.8}, "structure": {"cell": {"a": 20.561, "b": 5.013, "c": 10.651, "beta": 115.81}, "sites": [["Ca", "2a", 0, 0.0121, 0], ["C", "4c", 0.0766, 0.517, 0.9199], ["C", "4c", 0.1001, 0.3854, 0.8168], ["C", "4c", 0.1806, 0.3201, 0.8939], ["C", "4c", 0.2122, 0.1959, 0.8061], ["C", "4c", 0.2255, 0.9084, 0.6684], ["C", "4c", 0.2278, 0.7715, 0.21], ["O", "2b", 0, 0.9851, 0.5], ["O", "4c", 0.064, 0.763, 0.9063], ["O", "4c", 0.0743, 0.3689, 0.0126], ["O", "4c", 0.0872, 0.9511, 0.2351], ["N", "4c", 0.0858, 0.5665, 0.6979], ["N", "4c", 0.1836, 0.9678, 0.7298], ["N", "4c", 0.2205, 0.5866, 0.2977], ["H", "4c", 0.0324, 0.1024, 0.4816], ["H", "4c", 0.0339, 0.6364, 0.6564], ["H", "4c", 0.0692, 0.2021, 0.7764], ["H", "4c", 0.0779, 0.8033, 0.2846], ["H", "4c", 0.0941, 0.1069, 0.2951], ["H", "4c", 0.0928, 0.4735, 0.6183], ["H", "4c", 0.1208, 0.7352, 0.7238], ["H", "4c", 0.1793, 0.5769, 0.3261], ["H", "4c", 0.1856, 0.1873, 0.9791], ["H", "4c", 0.1898, 0.9322, 0.1671], ["H", "4c", 0.2101, 0.5024, 0.9412], ["H", "4c", 0.2182, 0.7405, 0.6002], ["Cl", "4c", 0.0919, 0.4408, 0.4113]], "relaxed_in": "r²SCAN+rVV10", "starting_structure": "a measured one from the Crystallography Open Database"}, "ground_state": {"method": "r²SCAN+rVV10", "program": "dft", "energy_above_hull_meV_per_atom": 126, "magnetic_order": "none"}, "notes_on_the_results": {"notes": ["The bands are r²SCAN's, corrected by a fit to HSE06's own levels at 48 k-points. Near the edges the fit misses a point that is left out of it by about 6 meV, on average.", "The bands have a gap of 5.80 eV, against a gap of 4.94 eV in r²SCAN with spin–orbit coupling.", "Within 0.3 eV of their top, the valence bands have maxima at the zone-boundary point k = (0.5, 0.5, 0) (one valley) and at the zone-boundary point k = (0.5, 0.5, −0.5) (one valley, 0.01 eV lower). Here k is in the reciprocal axes of the conventional cell. Valleys with a barrier of under 15 meV between them count as one. Where two bands cross, the interpolation can make the crossing look like a valley.", "The sums count the calculated bands' states within 1.2 eV of the band edges, with BoltzTraP2's limit on the Fermi function's argument (fd._FD_XMAX) set to 60. For the second set, our script finds the mean squared velocity at each energy in bins of 0.005 meV, on up to eight randomly shifted k-meshes.", "BoltzTraP2 interpolated the bands from 1,019 k-points that symmetry leaves distinct, and misses further points near the edges by about 1 meV. The crystal's lattice planes lie up to 9.6 Å apart, so each k-point near a band edge was put on a line of 16 across the zone, at right angles to those planes. As a check, the sums were repeated with lines of half as many, and with a Fourier series that is smoother from one line to the next, each time with other random shifts. That changes the given tables of Seebeck coefficients and conductivities by 3% or less, with a coefficient's size taken as at least 86 μV/K and at most 500. The values along an axis are null wherever it conducts under 2% as well as the best, since the fit's errors of a few meV can exceed the bands' own dispersion along it.", "The values without an axis are for grains of all orientations side by side. In so low a symmetry the axes are the conductivity's principal ones, which are found anew at each doping and temperature. It can conduct under 5% as well along the second and along the third as it does at best, so the coefficient there is of little use."]}, "run_times": {"this_property": ["r²SCAN single point, 2 runs (52 atoms): 10 s (24 k-points) and 26 s (80 k-points) on 16 vCPUs (AMD EPYC).", "r²SCAN single point with band energies, 3 runs (52 atoms, 24 k-points): from 23 s (bands at 30 k-points) to 40 s (bands at 58 k-points) on 16 vCPUs (AMD EPYC), summing to 97 s.", "r²SCAN+SOC single point with band energies, 5 runs (52 atoms, 24 k-points): from 42 s (bands at 6 k-points) to 1.9 min (bands at 51 k-points) on 16 vCPUs (Intel Xeon), summing to 6.9 min.", "Gaussian-process model of a hybrid's correction to the bands, 4 runs: 1 to 2 s each on 4 vCPUs (AMD EPYC), summing to 7 s.", "HSE06+SOC single point with band energies, 4 runs (52 atoms, 10 k-points, light settings): from 2.4 min (bands at 12 k-points) to 4.7 min (bands at 9 k-points) on 32 vCPUs, summing to 13 min.", "r²SCAN+SOC single point with band energies, 11 runs (52 atoms, 24 k-points): from 92 s (bands at 82 k-points) to 7.8 min (bands at 83 k-points) on 16 vCPUs (Intel Xeon), summing to 39 min.", "BoltzTraP2, band interpolation and Boltzmann transport, 3 runs (52 atoms, 22 bands): from 13 s (519 irreducible k-points) to 27 s (1,019 irreducible k-points) on 4 vCPUs (AMD EPYC), summing to 57 s.", "BoltzTraP2, band interpolation and search for valleys (52 atoms, 22 bands, 120 irreducible k-points): 3 s on 4 vCPUs (AMD EPYC).", "Together these used 20 vCPU-hours."]}}